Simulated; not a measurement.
{"subject": "MgZnO₂ with Sb on 6.25% of the Mg sites (1.3×10²¹ cm⁻³)", "series": ["Dopants on 6.25% of the Mg sites of MgZnO₂ (1.3×10²¹ cm⁻³)", "Sb on Mg in MgZnO₂"], "host": {"name": "MgZnO₂", "space_group": "Pmc2_1", "conventional_vectors_ang": {"a": [-3.265, 0.0, 0.0], "b": [0.0, 5.614, 0.0], "c": [0.0, 0.0, -5.153]}, "about": "Its lattice was relaxed beforehand in our DFT code, with r²SCAN. It's an ordered model of an alloy whose real crystals are usually disordered.", "conduction_edge_at": "Γ", "valence_edge_at": "Γ"}, "cell": {"about": "One neutral dopant in a periodic cell with the undoped lattice, so the dopants form an ordered array, all of them substitutional, with no pairs, clusters or compensating defects. It doesn't show whether so much can be dissolved, or how much of it would be active in a real sample. In particular, one neutral dopant can't form a negative DX centre by taking another's electron.", "formula": "Mg15Zn16O32Sb", "nearest_dopants_apart_ang": 10.0, "vectors_ang": [[6.529, 5.614, 5.153], [-6.529, -5.614, 5.153], [6.529, -5.614, -5.153]]}, "structure": {"method": "r²SCAN in VASP 6.6.1 (our patched build), on a k-mesh of 3×3×3, through Γ, with our own optimiser. PBEsol first relaxed 6 starts with no symmetry in a cell of 64 atoms: the dopant on its site, with its neighbours moved out or in, with a bond broken in either of two ways, and shaken. r²SCAN then relaxed the lowest few there, each with the symmetry that it nearly had, and the best once more with no symmetry and a bond stretched. That search was repeated in a cell of 32 atoms, where free electrons cost more, and its best form, if new, was tried too. A form with less symmetry is taken only if it's lower by about 0.03 eV. In r²SCAN, a dopant whose valence differs from the replaced atom's began with a moment, and unless one is given lost it, or was lower without it. A hybrid's own relaxation, which wasn't run, might trap a carrier that this leaves free.", "known_error": "The search can miss a lower form for a dopant with two or more spare electrons. ", "site": "Mg site, beside 4 O", "point_group": "m", "keeps_the_site's_symmetry": true, "dopant's_move_ang": 0.14, "bonds_ang": ["O 2.022", "O 2.025", "O 2.025", "O 2.698"], "the_replaced_atom's_bonds_ang": ["O 1.957", "O 1.957", "O 1.967", "O 1.973"], "atoms_near_the_dopant_ang": ["Sb 0.000 0.000 0.000", "O 0.000 -1.793 0.934", "O 1.582 0.920 0.868", "O -1.582 0.920 0.868", "O 0.000 -0.009 -2.698", "Zn -1.688 0.980 -2.592", "Zn 1.688 0.980 -2.592", "Mg 3.268 0.044 0.162", "Mg -3.268 0.044 0.162", "Zn -1.654 -2.825 0.153", "Zn 1.654 -2.825 0.153", "Mg 0.000 -1.954 -2.653", "Zn 1.638 2.863 0.147", "Zn -1.638 2.863 0.147", "O 0.000 0.017 3.460", "Zn 1.629 0.953 2.947", "Zn -1.629 0.953 2.947", "Mg 0.000 -1.868 2.963", "O -1.589 -2.757 -1.834", "O 1.589 -2.757 -1.834", "O -3.222 0.016 -1.806", "O 3.222 0.016 -1.806", "O -1.626 2.799 -1.833", "O 1.626 2.799 -1.833", "O 3.234 -1.814 0.731", "O -3.234 -1.814 0.731", "O 0.000 3.767 0.739"], "other_forms": [{"energy_over_it_eV": 0.11, "site": "Mg site, beside 4 O", "point_group": "m", "keeps_the_site's_symmetry": true, "dopant's_move_ang": 0.27, "bonds_ang": ["O 2.078", "O 2.078", "O 2.222", "O 2.584"], "moment_bohr_magnetons": 0.92}], "notes": ["Another site or form lies close, and the other methods might prefer it."]}, "lattice_strain": {"method": "r²SCAN in VASP 6.6.1 (our patched build): the doped cell's stress, less the undoped cell's and corrected for the plane waves' cutoff and the forces left on its atoms, over the host's stiffness. This is the strain that would free the cell, to first order, averaged over the dopant's orientations. It includes the free carriers' own effect. The bands below are at the undoped lattice, and the gap's further change is the undoped host's under this strain, in r²SCAN.", "known_error": "Against measured lattices, for 17 dopants in Si, Ge, diamond, GaAs, GaSb and two oxides, the median error in the strain over the dopants' density was 0.25 Å³, or 9%, with every sign right, which passed our check. In those oxides, Nb's in SrTiO₃ was 1% too large, and Sn's in In₂O₃ 37% too small. It has no layered host.", "mean_linear_strain_percent": 0.593, "by_axis_percent": {"along a": 0.332, "along b": 0.224, "along c": 1.223}, "linear_strain_over_the_dopants'_density_ang3": 4.48, "gap's_further_change_eV": -0.067}, "bands": {"method": "Each method is a self-consistent run in VASP 6.6.1 (our patched build) on the structure above, with a Gaussian smearing of 0.08 eV and no spin–orbit coupling. Our own script unfolds its orbitals by projecting them on the host's Bloch states. A doped cell's band edge is where most of the weight of the host's edge state has gone, so the dopant's own states may lie in the gap beyond it. Where the dopant splits degenerate states, an edge or valley is the mean of those that fold onto one k-point of the cell. Changes are from the same cell with no dopant, and an edge's own shift is against the mean potential at the cores of the host's atoms beyond the dopant's neighbours. A share on an atom is that of the weight within all the atoms' spheres. Carriers count as free where over half of their orbital (or 35%, if that gives a whole number of them) lies on the host's few states nearest the edge, or nearly all on its nearest dozen, and the edge itself holds some. Two filled orbitals that share one such state evenly count as one. The plane waves reach 430 eV, with the PAW files Mg_GW, O_GW, Sb_GW and Zn_GW. The undoped host's Fermi surface for that many carriers comes from fine k-meshes of its primitive cell, in the same method, at 0 K, and gives the rigid bands' values. The unfolded band's shift and slope at one pair of k-points then give the values with the dopant, and those with the same carriers in a uniform background in its place. Those points lie away from the array's Bragg planes, on HSE06's surface for the nearest of 0.5, 1, 2 or 3 carriers in the cell. An ordered array also slows an orbital just by mixing in the host's states that it folds nearby, as a random alloy wouldn't. So the slope is divided by that which the same mixture of up to 14 of the nearest would have in the rigid bands. The Fermi level and the edges keep the array's repulsion between those states, except among nearly level ones, whose mean is taken. The optical mass is ne²/ε₀ωp², with ωp unscreened, so a measured plasma edge lies lower by about √ε∞. It has no enhancement by phonons. None of these functionals has the carriers' dynamical screening, which narrows a real doped crystal's gap, and only the hybrid has part of their exchange. The absorption edge is the lowest vertical transition that the carriers don't block, whether or not it's allowed, with no excitons or band tails. The band that holds no carriers is taken to shift as its edge does. Levels are from the doped cell's valence edge, and their ranges are over the k-points that were run. The dopant's own are the states with over a quarter of their weight on it, within the energies that were looked at. For these levels, an edge that isn't well defined is taken as the undoped cell's, aligned by the potential at the cores, or, in a cell with no free carriers or partly filled band, as its lowest empty level, if that is higher.", "known_error": "The masses missed our check against measured plasma energies: for 10 pairs of host and dopant, HSE06's median error was 32%, and the meta-GGAs' 19 to 34%. In HSE06, Mo in In₂O₃ got no mass, and counts as a miss. P in Ge was within 1%, Sn in In₂O₃ about 10% too light, C in GaAs 45% too heavy, and Nb in SrTiO₃ 65% too light. Two labs' masses for Al in ZnO themselves differ by a factor of 1.8. The rise of the absorption edge, or of the Fermi level over the valence edge, missed our check: for 10 donors in oxides and GaN, HSE06's was always above the measured one, by a median of 0.24 eV, or 82%, and the meta-GGAs' by 0.23 to 0.29 eV. It had the right order in 39 of the 41 pairs of one lab's samples that differ by over 0.05 eV. The gap's narrowing by carriers missed our check: for Si in β-Ga₂O₃ and Zn in GaAs, HSE06 gave only about 12% of that inferred from measurements, and the meta-GGAs about 5%. Which of a dopant's carriers are bound, and its own levels, weren't checked against measurements, and one dopant in a cell can't be a mixture of charge states. Mo on 6.25% of In₂O₃'s In sites has no free electrons here in HSE06, though measured Mo-doped films have 2 to 5×10²⁰ cm⁻³. In our tests on F in ZnO and Al in Si, a cutoff of 620 eV with finer grids moved the meta-GGAs' change of gap, Fermi level and mass by at most 1%. For Al in 54 atoms of Si, a finer k-mesh moved HSE06's by 3%, 1% and under 1%. The array's shape matters. For 147 dopants in two shapes of cell, scaled to one concentration, r²SCAN's change of gap differed by a median of 0.012 eV (28% of it), and for one in ten by over 0.04 eV, or more than its own size. Between two shapes of cell, for 120 donors and acceptors in r²SCAN, the dopant's effect on the Fermi level differed by a median of 0.006 eV (2% of its depth), and for one in ten by over 0.04 eV (9%). Its effect on the mass differed by under 4% of the mass for nine in ten.", "HSE06, a screened hybrid": {"k_mesh": "2×2×2, shifted off Γ", "spin": "It was run without spin.", "outcome": "Each dopant gives 1 free electron to the host's conduction band, or 1.3×10²¹ cm⁻³.", "undoped_gap_eV": 3.844, "conduction_edge": {"shift_eV": 0.16, "weight_kept_percent": 82, "on_the_dopant_percent": 8.8, "split_between": [{"shift_eV": -3.005, "weight_percent": 14}, {"shift_eV": 0.16, "weight_percent": 82}]}, "valence_edge": {"note": "It isn't well defined, since the dopant spreads its weight over levels that lie well apart.", "split_between": [{"shift_eV": -0.141, "weight_percent": 46}, {"shift_eV": 0.088, "weight_percent": 39}]}, "free_electrons": {"with_the_dopant": {"fermi_level_above_the_conduction_edge_eV": 0.731, "optical_mass_in_electron_masses": 0.652, "unscreened_plasma_energy_eV": 1.67}, "undoped_in_a_uniform_background": {"gap_change_eV": -0.164, "fermi_level_above_the_conduction_edge_eV": 1.144, "absorption_edge's_rise_eV": 0.993, "optical_mass_in_electron_masses": 0.473, "unscreened_plasma_energy_eV": 1.96}, "undoped_with_rigid_bands": {"fermi_level_above_the_conduction_edge_eV": 1.103, "absorption_edge's_rise_eV": 1.116, "optical_mass_in_electron_masses": 0.488, "optical_mass_by_axis": {"along a": 0.479, "along b": 0.496, "along c": 0.488}, "unscreened_plasma_energy_eV": 1.93, "states_at_the_fermi_level_per_eV_cm3": 2.2e+21}}, "band_at_the_fermi_surface": {"slope_over_the_undoped_band's": 0.75, "with_only_the_seven_nearest_put_down_to_the_array": 0.73, "with_the_array's_own_slowing": 0.59, "weight_kept_percent": 65, "on_the_dopant_percent": 16.0, "mostly_in_its_shell": "p", "on_the_replaced_atom_when_undoped_percent": 0.6}, "impurity_bands_in_the_gap": [{"mean_eV": 0.06, "range_eV": [0.01, 0.1], "filled_percent": 100, "on_the_dopant_percent": 0, "on_its_neighbours_percent": 21, "can_hold_electrons": 2}, {"mean_eV": 0.94, "range_eV": [0.84, 0.96], "filled_percent": 100, "on_the_dopant_percent": 28, "on_its_neighbours_percent": 55, "can_hold_electrons": 2}], "dopant's_own_levels": [{"shell": "s", "range_at_its_few_k_points_eV": [0.93, 0.96], "on_the_dopant_percent": 28}, {"shell": "p", "range_at_its_few_k_points_eV": [5.1, 5.27], "on_the_dopant_percent": 38}], "energies_looked_at_eV": [-1.2, 7.5], "notes": ["The dopant's effect on the Fermi level's depth is uncertain, as another method's note shows.", "The mass with the dopant is rough, and may change much with the cell, since the band keeps only 65% of its weight at the sampled k-points.", "Its k-mesh is too coarse to give a wide band's mean level or filling, and may part one such band into several entries."]}, "r²SCAN, a meta-GGA": {"k_mesh": "3×3×3, through Γ", "spin": "It was run without spin.", "outcome": "Each dopant gives 1 free electron to the host's conduction band, or 1.3×10²¹ cm⁻³.", "undoped_gap_eV": 2.658, "gap_change_eV": 0.327, "conduction_edge": {"shift_eV": 0.293, "weight_kept_percent": 79, "on_the_dopant_percent": 9.4, "split_between": [{"shift_eV": -2.144, "weight_percent": 16}, {"shift_eV": 0.293, "weight_percent": 79}]}, "valence_edge": {"shift_eV": -0.035, "weight_kept_percent": 87, "on_the_dopant_percent": 0.1, "split_between": [{"shift_eV": -0.133, "weight_percent": 39}, {"shift_eV": 0.07, "weight_percent": 45}]}, "free_electrons": {"with_the_dopant": {"fermi_level_above_the_conduction_edge_eV": 0.702, "fermi_level_above_the_valence_edge_eV": 3.688, "absorption_edge's_rise_eV": 1.04, "optical_mass_in_electron_masses": 0.689, "unscreened_plasma_energy_eV": 1.63}, "undoped_in_a_uniform_background": {"gap_change_eV": -0.03, "fermi_level_above_the_conduction_edge_eV": 1.101, "absorption_edge's_rise_eV": 1.082, "optical_mass_in_electron_masses": 0.504, "unscreened_plasma_energy_eV": 1.9}, "undoped_with_rigid_bands": {"fermi_level_above_the_conduction_edge_eV": 1.096, "absorption_edge's_rise_eV": 1.106, "optical_mass_in_electron_masses": 0.505, "optical_mass_by_axis": {"along a": 0.496, "along b": 0.516, "along c": 0.505}, "unscreened_plasma_energy_eV": 1.9, "states_at_the_fermi_level_per_eV_cm3": 2.3e+21}, "rigid_bands'_change_with_spin_orbit_coupling": {"fermi_level's_depth_eV": 0.0, "optical_mass_percent": 0}}, "band_at_the_fermi_surface": {"slope_over_the_undoped_band's": 0.73, "with_only_the_seven_nearest_put_down_to_the_array": 0.72, "with_the_array's_own_slowing": 0.58, "weight_kept_percent": 65, "on_the_dopant_percent": 14.0, "mostly_in_its_shell": "p", "on_the_replaced_atom_when_undoped_percent": 0.6}, "impurity_bands_in_the_gap": [{"mean_eV": 0.08, "range_eV": [0.04, 0.12], "filled_percent": 100, "on_the_dopant_percent": 0, "on_its_neighbours_percent": 18, "can_hold_electrons": 2}, {"mean_eV": 0.66, "range_eV": [0.55, 0.68], "filled_percent": 100, "on_the_dopant_percent": 23, "on_its_neighbours_percent": 55, "can_hold_electrons": 2}], "dopant's_own_levels": [{"shell": "p", "range_at_its_few_k_points_eV": [4.05, 5.44], "on_the_dopant_percent": 33}], "energies_looked_at_eV": [-1.2, 6.5], "notes": ["The dopant's effect on the Fermi level's depth is uncertain. Against the uniform background it's -0.40 eV by the sampled k-points, but -0.35 eV by the two cells' own k-meshes, of a depth of 0.70 eV.", "The mass with the dopant is rough, and may change much with the cell, since the band keeps only 65% of its weight at the sampled k-points.", "Its k-mesh is too coarse to give a wide band's mean level or filling, and may part one such band into several entries."]}, "TASK, a meta-GGA made for band gaps": {"k_mesh": "3×3×3, through Γ", "spin": "It was run without spin.", "outcome": "Each dopant gives 1 free electron to the host's conduction band, or 1.3×10²¹ cm⁻³.", "undoped_gap_eV": 3.779, "gap_change_eV": 0.204, "conduction_edge": {"shift_eV": 0.182, "weight_kept_percent": 84, "on_the_dopant_percent": 6.9, "split_between": [{"shift_eV": -3.121, "weight_percent": 11}, {"shift_eV": 0.182, "weight_percent": 84}]}, "valence_edge": {"shift_eV": -0.022, "weight_kept_percent": 86, "on_the_dopant_percent": 0.1, "split_between": [{"shift_eV": -0.117, "weight_percent": 45}, {"shift_eV": 0.113, "weight_percent": 38}]}, "free_electrons": {"with_the_dopant": {"fermi_level_above_the_conduction_edge_eV": 0.551, "fermi_level_above_the_valence_edge_eV": 4.533, "absorption_edge's_rise_eV": 0.763, "optical_mass_in_electron_masses": 0.883, "unscreened_plasma_energy_eV": 1.44}, "undoped_in_a_uniform_background": {"gap_change_eV": -0.095, "fermi_level_above_the_conduction_edge_eV": 1.032, "absorption_edge's_rise_eV": 0.945, "optical_mass_in_electron_masses": 0.511, "unscreened_plasma_energy_eV": 1.89}, "undoped_with_rigid_bands": {"fermi_level_above_the_conduction_edge_eV": 1.021, "absorption_edge's_rise_eV": 1.029, "optical_mass_in_electron_masses": 0.515, "optical_mass_by_axis": {"along a": 0.502, "along b": 0.531, "along c": 0.513}, "unscreened_plasma_energy_eV": 1.88, "states_at_the_fermi_level_per_eV_cm3": 2.3e+21}}, "band_at_the_fermi_surface": {"slope_over_the_undoped_band's": 0.58, "with_only_the_seven_nearest_put_down_to_the_array": 0.56, "with_the_array's_own_slowing": 0.41, "weight_kept_percent": 50, "on_the_dopant_percent": 25.0, "mostly_in_its_shell": "p", "on_the_replaced_atom_when_undoped_percent": 0.5}, "impurity_bands_in_the_gap": [{"mean_eV": 0.11, "range_eV": [0.07, 0.15], "filled_percent": 100, "on_the_dopant_percent": 0, "on_its_neighbours_percent": 20, "can_hold_electrons": 2}, {"mean_eV": 0.75, "range_eV": [0.68, 0.76], "filled_percent": 100, "on_the_dopant_percent": 23, "on_its_neighbours_percent": 57, "can_hold_electrons": 2}], "dopant's_own_levels": [{"shell": "p", "range_at_its_few_k_points_eV": [4.79, 5.08], "on_the_dopant_percent": 43}, {"shell": "p", "range_at_its_few_k_points_eV": [5.34, 6.35], "on_the_dopant_percent": 31}], "energies_looked_at_eV": [-1.2, 7.5], "notes": ["The dopant's effect on the Fermi level's depth is uncertain. Against the uniform background it's -0.48 eV by the sampled k-points, but -0.40 eV by the two cells' own k-meshes, of a depth of 0.55 eV.", "The mass with the dopant is rough, and may change much with the cell, since the band keeps only 50% of its weight at the sampled k-points.", "Its k-mesh is too coarse to give a wide band's mean level or filling, and may part one such band into several entries."]}, "LAK, a meta-GGA made for gaps and bonding": {"k_mesh": "3×3×3, through Γ", "spin": "It was run without spin.", "outcome": "Each dopant gives 1 free electron to the host's conduction band, or 1.3×10²¹ cm⁻³.", "undoped_gap_eV": 2.852, "gap_change_eV": 0.334, "conduction_edge": {"shift_eV": 0.301, "weight_kept_percent": 80, "on_the_dopant_percent": 9.2, "split_between": [{"shift_eV": -2.295, "weight_percent": 15}, {"shift_eV": 0.301, "weight_percent": 80}]}, "valence_edge": {"shift_eV": -0.032, "weight_kept_percent": 87, "on_the_dopant_percent": 0.1, "split_between": [{"shift_eV": -0.123, "weight_percent": 41}, {"shift_eV": 0.078, "weight_percent": 43}]}, "free_electrons": {"with_the_dopant": {"fermi_level_above_the_conduction_edge_eV": 0.697, "fermi_level_above_the_valence_edge_eV": 3.882, "absorption_edge's_rise_eV": 1.038, "optical_mass_in_electron_masses": 0.688, "unscreened_plasma_energy_eV": 1.63}, "undoped_in_a_uniform_background": {"gap_change_eV": -0.011, "fermi_level_above_the_conduction_edge_eV": 1.086, "absorption_edge's_rise_eV": 1.083, "optical_mass_in_electron_masses": 0.504, "unscreened_plasma_energy_eV": 1.9}, "undoped_with_rigid_bands": {"fermi_level_above_the_conduction_edge_eV": 1.084, "absorption_edge's_rise_eV": 1.092, "optical_mass_in_electron_masses": 0.505, "optical_mass_by_axis": {"along a": 0.496, "along b": 0.513, "along c": 0.505}, "unscreened_plasma_energy_eV": 1.9, "states_at_the_fermi_level_per_eV_cm3": 2.3e+21}}, "band_at_the_fermi_surface": {"slope_over_the_undoped_band's": 0.73, "with_only_the_seven_nearest_put_down_to_the_array": 0.72, "with_the_array's_own_slowing": 0.58, "weight_kept_percent": 66, "on_the_dopant_percent": 15.0, "mostly_in_its_shell": "p", "on_the_replaced_atom_when_undoped_percent": 0.6}, "impurity_bands_in_the_gap": [{"mean_eV": 0.09, "range_eV": [0.04, 0.13], "filled_percent": 100, "on_the_dopant_percent": 0, "on_its_neighbours_percent": 19, "can_hold_electrons": 2}, {"mean_eV": 0.7, "range_eV": [0.59, 0.71], "filled_percent": 100, "on_the_dopant_percent": 24, "on_its_neighbours_percent": 55, "can_hold_electrons": 2}], "dopant's_own_levels": [{"shell": "p", "range_at_its_few_k_points_eV": [4.25, 5.68], "on_the_dopant_percent": 34}], "energies_looked_at_eV": [-1.2, 6.7], "notes": ["The dopant's effect on the Fermi level's depth is uncertain. Against the uniform background it's -0.39 eV by the sampled k-points, but -0.34 eV by the two cells' own k-meshes, of a depth of 0.70 eV.", "The mass with the dopant is rough, and may change much with the cell, since the band keeps only 66% of its weight at the sampled k-points.", "Its k-mesh is too coarse to give a wide band's mean level or filling, and may part one such band into several entries."]}, "agreement": "The methods agree on the number of free carriers. At the undoped lattice the gap widens in r²SCAN, TASK and LAK. Against the rigid bands', the optical mass rises in HSE06, r²SCAN, TASK and LAK."}, "run_times": ["PBEsol relaxation of a doped cell in VASP, 12 runs (32 to 64 atoms): 147 to 1,343 s each on 8 vCPUs (AMD EPYC, Intel Xeon).", "r²SCAN relaxation of a doped cell in VASP, 9 runs (32 to 64 atoms): 1,299 to 5,478 s each on 32 vCPUs (AMD EPYC, Intel Xeon).", "r²SCAN relaxation of a doped cell in VASP, 2 runs (32 atoms): 723 to 4,189 s each on 16 vCPUs (AMD EPYC).", "r²SCAN bands of the doped cell in VASP (64 atoms): 439 s on 32 vCPUs (AMD EPYC).", "r²SCAN bands of the undoped cell in VASP (64 atoms): 362 s on 32 vCPUs (Intel Xeon).", "r²SCAN bands of the undoped cell with carriers in a uniform background in VASP (64 atoms): 513 s on 32 vCPUs (Intel Xeon).", "TASK bands of the doped cell in VASP (64 atoms): 385 s on 32 vCPUs (AMD EPYC).", "TASK bands of the undoped cell in VASP (64 atoms): 498 s on 32 vCPUs (AMD EPYC).", "TASK bands of the undoped cell with carriers in a uniform background in VASP (64 atoms): 613 s on 32 vCPUs (AMD EPYC).", "LAK bands of the doped cell in VASP (64 atoms): 512 s on 32 vCPUs (AMD EPYC).", "LAK bands of the undoped cell in VASP (64 atoms): 369 s on 32 vCPUs (AMD EPYC).", "LAK bands of the undoped cell with carriers in a uniform background in VASP (64 atoms): 473 s on 32 vCPUs (AMD EPYC).", "HSE06 bands of the doped cell in VASP (64 atoms): 2,832 s on 32 vCPUs (Intel Xeon).", "HSE06 bands of the undoped cell in VASP (64 atoms): 3,772 s on 32 vCPUs (Intel Xeon).", "HSE06 bands of the undoped cell with carriers in a uniform background in VASP (64 atoms): 2,348 s on 32 vCPUs (AMD EPYC).", "r²SCAN stress of the doped cell in VASP (64 atoms): 981 s on 16 vCPUs (AMD EPYC).", "r²SCAN stress of the undoped cell in VASP (64 atoms): 757 s on 16 vCPUs (AMD EPYC)."]}